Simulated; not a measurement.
{"guest": "Ni", "face": "C54-TiSi₂(131)", "about": "Ni in place of Si, from the face inwards. That bears on whether it gathers at the face of a growing film of TiSi2, or is buried in it. The face was cut from the crystal with a = 4.81, b = 8.27, c = 8.54 Å, with Si and Ti outermost.", "method": "Plane-wave PAW DFT in VASP 6.6.1, with its usual datasets at 450 eV. rev-vdW-DF2 made the structures, from the proposals of the learned potential PET-MAD. RPBE, BEEF-vdW and r²SCAN+rVV10 are single points on those, with all lengths scaled to each one's own lattice. The face is an ideal one, in a small cell with no other defect, and energies are electronic unless they say otherwise. The slab is Ti20Si40, 9.8 Å thick with its lowest 18 atoms held, in a cell of 0.74 nm² by 23.3 Å. Its k-mesh is 3×2 shifted for structures and 4×4 shifted for energies, which are extrapolated from a Gaussian smearing of 0.2 eV, and have a dipole correction. The slab's runs have no spin, and each state was tested for a magnet from one start in rev-vdW-DF2. Against rev-vdW-DF2's, lengths are +0.7% in RPBE, -0.1% in BEEF-vdW, -0.4% in r²SCAN+rVV10. The guest is counted from ferromagnetic solid Ni, and the atom that it replaces from solid Si, which needn't be in equilibrium with this compound.", "search": "One Si atom was replaced in each of 4 of its planes. At each site, PET-MAD relaxed 32 starts up to 1.5 Å off the site, and DFT the lowest one or two that stayed within 2.4 Å of it and left the other atoms on theirs. Any structure in which whole planes of the film had slid was set aside, even if lower, since these values are for the unfaulted film. The guest may be lower between the atoms, on top of the face, or where a neighbour has filled the site, none of which is sought here, and nor is any barrier.", "known_errors": ["Our check against measurements, mostly quoted ones, had only lone atoms in pure metals, with no halogen and only two on a lattice site. It added the interstitials' zero-point energies. For the deepest H's energy against the enthalpy of solution in the bulk, in 14 cases (H), rev-vdW-DF2 was off by a mean 0.11 eV (24% of their mean size), and by 21% in the changes between them, which met our mark. The first figure is 42% in RPBE, 52% in BEEF-vdW and 23% in r²SCAN+rVV10. For the face's state against the deepest, beside the enthalpy of segregation, in 15 cases (C, S, Si and H), rev-vdW-DF2 was off by a mean 0.29 eV (23% of their mean size), and by 56% in the changes between them, which missed our mark. The first figure is 25% in RPBE, 25% in BEEF-vdW and 30% in r²SCAN+rVV10. Those on a lattice site were off by 0.70 eV (50%) and 0.75 eV (79%), against measurements that we had marked beforehand as weak.", "In random samples, the differences between a case's states and tops moved by a mean 0.01 eV (1% of their mean size) and at most 0.10 eV, in 174 cases, with two more k-points each way in rev-vdW-DF2. Lone atoms' formation energies then moved by a mean 0.01 eV (1% of their mean size) and at most 0.14 eV, in 171 cases. The Bader charges' grid wasn't tested.", "Our DFT code, a second code with its own datasets, differed on the energies between states and tops by a mean 0.02 eV (1% of their mean size) and at most 0.14 eV, in 122 cases, and in r²SCAN+rVV10 by a mean 0.02 eV (1% of their mean size) and at most 0.15 eV, in 122 cases. It didn't repeat the formation energies.", "On lattice sites, a larger slab moved those differences in rev-vdW-DF2 by a mean 0.11 eV (13% of their mean size) and at most 0.53 eV, in 18 cases, and the formation energies by a mean 0.09 eV (5% of their mean size) and at most 0.59 eV, in 20 cases.", "Between the atoms, a larger slab moved those differences in rev-vdW-DF2 by a mean 0.08 eV (4% of their mean size) and at most 0.37 eV, in 9 cases, and the formation energies by a mean 0.05 eV (4% of their mean size) and at most 0.20 eV, in 9 cases.", "With three times the starts, on the same potential, 1 of 119 states and 1 of 15 tops were new or over 0.05 eV lower."], "sites": [{"site_under_the_outermost_atoms_Å": 0.0, "the_guest_lies": "beside or over the vacancy, rather than in it", "formation_energy_eV": {"rev-vdW-DF2": 0.82, "RPBE": 0.7, "BEEF-vdW": 0.8, "r²SCAN+rVV10": 0.83, "range": "0.13 eV, 17% of their mean size", "signs": "agree"}, "energy_over_that_at_4.6_Å_eV": {"rev-vdW-DF2": -0.3, "RPBE": -0.36, "BEEF-vdW": -0.33, "r²SCAN+rVV10": -0.42, "range": "0.12 eV, 34% of their mean size", "signs": "agree"}, "in_rev-vdW-DF2": {"move_off_the_site_Å": 1.15, "height_over_the_clean_face's_outermost_atoms_Å": -0.89, "nearest_neighbours_Å": {"Si": [2.17, 2.2, 2.32], "Ti": [2.52, 2.55, 2.6, 2.71]}, "bader_charge_e": -1.15, "largest_move_of_a_film_atom_Å": 0.44, "it_and_its_neighbours_Å": "Ni 0.00 0.00 -0.89; Si 0.93 1.13 -2.49; Si 0.97 -1.89 -0.31; Si -0.58 -1.12 -2.83; Ti 2.34 0.34 -0.03; Ti -1.83 -1.73 -0.54; Ti -1.93 1.02 -2.30; Ti 0.15 2.69 -0.62"}}, {"site_under_the_outermost_atoms_Å": 0.5, "the_guest_lies": "beside or over the vacancy, rather than in it", "formation_energy_eV": {"rev-vdW-DF2": 0.41, "RPBE": 0.31, "BEEF-vdW": 0.4, "r²SCAN+rVV10": 0.43, "range": "0.12 eV, 31% of their mean size", "signs": "agree"}, "energy_over_that_at_4.6_Å_eV": {"rev-vdW-DF2": -0.72, "RPBE": -0.75, "BEEF-vdW": -0.73, "r²SCAN+rVV10": -0.82, "range": "0.10 eV, 13% of their mean size", "signs": "agree"}, "in_rev-vdW-DF2": {"move_off_the_site_Å": 1.29, "height_over_the_clean_face's_outermost_atoms_Å": -0.53, "nearest_neighbours_Å": {"Si": [2.2, 2.21, 2.32], "Ti": [2.55, 2.65, 2.76]}, "bader_charge_e": -0.87, "largest_move_of_a_film_atom_Å": 0.39, "it_and_its_neighbours_Å": "Ni 0.00 0.00 -0.53; Si -2.08 0.71 -0.37; Si 0.61 -1.99 0.20; Si -0.88 -1.22 -2.30; Ti -0.25 2.51 -0.16; Ti -0.29 1.22 -2.87; Ti 1.79 -1.19 -2.25"}}, {"site_under_the_outermost_atoms_Å": 2.8, "the_guest_lies": "in the site", "formation_energy_eV": {"rev-vdW-DF2": 0.69, "RPBE": 0.64, "BEEF-vdW": 0.68, "r²SCAN+rVV10": 0.76, "range": "0.12 eV, 17% of their mean size", "signs": "agree"}, "energy_over_that_at_4.6_Å_eV": {"rev-vdW-DF2": -0.43, "RPBE": -0.42, "BEEF-vdW": -0.44, "r²SCAN+rVV10": -0.49, "range": "0.07 eV, 16% of their mean size", "signs": "agree"}, "in_rev-vdW-DF2": {"move_off_the_site_Å": 0.07, "height_over_the_clean_face's_outermost_atoms_Å": -2.86, "nearest_neighbours_Å": {"Si": [2.36, 2.44, 2.48, 2.6, 2.63], "Ti": [2.6, 2.61, 2.71, 2.78, 2.82]}, "bader_charge_e": -0.6, "largest_move_of_a_film_atom_Å": 0.32, "it_and_its_neighbours_Å": "Ni 0.00 0.00 -2.86; Si 1.17 -0.54 -0.89; Si 1.29 2.00 -2.32; Si -0.70 -2.33 -2.38; Ti 0.73 -1.79 -4.60; Si -2.60 -0.02 -2.91; Ti -1.40 2.12 -2.24; Si 1.33 0.62 -5.04; Ti -1.38 -0.61 -0.61; Ti -1.37 0.64 -5.20; Ti 2.82 0.00 -2.86"}}, {"site_under_the_outermost_atoms_Å": 4.6, "the_guest_lies": "in the site", "formation_energy_eV": {"rev-vdW-DF2": 1.13, "RPBE": 1.06, "BEEF-vdW": 1.13, "r²SCAN+rVV10": 1.25, "range": "0.19 eV, 17% of their mean size", "signs": "agree"}, "in_rev-vdW-DF2": {"move_off_the_site_Å": 0.04, "height_over_the_clean_face's_outermost_atoms_Å": -4.55, "nearest_neighbours_Å": {"Si": [2.43, 2.46, 2.48, 2.61, 2.67], "Ti": [2.59, 2.59, 2.78, 2.78, 2.84]}, "bader_charge_e": -0.55, "largest_move_of_a_film_atom_Å": 0.19, "it_and_its_neighbours_Å": "Ni 0.00 0.00 -4.55; Si -0.67 1.70 -2.95; Si 1.31 -2.00 -5.14; Si 1.23 -0.61 -2.48; Ti -1.38 -2.09 -5.18; Ti 0.70 2.42 -5.16; Si -2.61 0.04 -4.58; Si 1.30 0.59 -6.81; Ti 2.77 0.00 -4.58; Ti -1.42 -0.63 -2.25; Ti -1.40 0.64 -6.94"}}], "doubts": ["Some of these results are doubtful; see the notes after them."], "notes_on_the_results": {"doubts": ["The state at 0.5 Å isn't the lowest that was found. A structure with one of the film's atoms moved by over 1.5 Å lies 0.36 eV lower, in rev-vdW-DF2 on the structures' mesh, and such structures weren't sought for themselves."]}, "run_times": ["rev-vdW-DF2 single points on a crystal at several volumes in VASP, 3 runs (1 to 6 atoms): 356 to 784 s each on 16 vCPUs (AMD EPYC).", "RPBE single points on a crystal at several volumes in VASP, 3 runs (1 to 6 atoms): 23 to 281 s each on 16 vCPUs (AMD EPYC).", "BEEF-vdW single points on a crystal at several volumes in VASP, 3 runs (1 to 6 atoms): 380 to 917 s each on 16 vCPUs (AMD EPYC).", "r²SCAN+rVV10 single points on a crystal at several volumes in VASP, 3 runs (1 to 6 atoms): 106 to 1,004 s each on 16 vCPUs (AMD EPYC).", "a search with the learned potential PET-MAD, 5 runs (60 atoms): 45 to 78 s each on 16 vCPUs (AMD EPYC, Intel Xeon).", "rev-vdW-DF2 relaxation of a slab in VASP, with the learned potential PET-MAD choosing the steps, 8 runs (60 atoms): 890 to 2,574 s each on 16 vCPUs (AMD EPYC, Intel Xeon).", "rev-vdW-DF2 single point on a slab in VASP, with Bader's charges by critic2, 6 runs (60 atoms): 597 to 3,423 s each on 16 vCPUs (AMD EPYC, Intel Xeon).", "RPBE, BEEF-vdW and r²SCAN+rVV10 single points on a slab in VASP, 5 runs (60 atoms): 2,307 to 5,100 s each on 16 vCPUs (AMD EPYC, Intel Xeon).", "rev-vdW-DF2 test for spin in VASP, 5 runs (60 atoms): 1,679 to 8,024 s each on 16 vCPUs (AMD EPYC, Intel Xeon)."]}